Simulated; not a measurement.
{"formula": "SrYRu2Si2", "space_group": "P4mm", "property": "orbital make-up of the electronic states", "method": {"name": "r²SCAN, with Löwdin's projections of the states", "program": "our DFT code", "known_error": "In our tests on 61 crystals, our DFT code and VASP agreed within 0.05 eV on a centre and 1 point on a share nine times in ten, but another choice of orbitals often changes a share by 10 to 60% of itself, and typically moves a centre by 0.1 eV, or by 0.3 for an early metal's d and 0.7 for a metal's p."}, "notes": ["Our DFT code projects the states on free atoms' orbitals, made orthogonal by Löwdin's method, and our own script averages over energy, so counts and shares are approximate.", "A shell's centre is the mean energy of the middle 80% of its filled states, over all its element's atoms, and its marks are the means around their 10% and 90% points. Its count includes its share of the bonds, so a formally empty shell has one too.", "Energies are from the Fermi level, and states are counted down to −12 eV, or −17 for Y 4d and Si 3p. A shell may have gaps between its marks, so its centre is a mean and needn't be a level. Weight in a distant band can pull a mark far out, and the centre too.", "Densities of states are of both spins, and are converged to about 5%, except beside narrow peaks and in dips. Those at the Fermi level are averaged over about 0.1 eV, so beside a steep edge they take in its tail.", "The rest of the states lies in shells that aren't named, such as most elements' outer s, or in no orbital, as between the atoms. Most metals' empty p shells aren't projected on, so their neighbours' counts and shares take in part of that weight.", "The empty d shell of Sr is projected on for the shares, and not for the counts.", "The d shells of Sr and Y are wide enough to take in part of the neighbours' states, so their weight in the filled states and at the Fermi level can be too high."], "values": {"filled_shells": {"Y 4d": {"electrons_per_atom": 2.0, "centre_eV": -2.49, "lower_mark_eV": -6.7, "upper_mark_eV": -0.5}, "Ru 4d": {"electrons_per_atom": 7.6, "centre_eV": -2.64, "lower_mark_eV": -5.1, "upper_mark_eV": -1.0}, "Si 3p": {"electrons_per_atom": 3.0, "centre_eV": -3.22, "lower_mark_eV": -4.9, "upper_mark_eV": -0.9}}, "states_at_the_fermi_level_per_eV_per_atom": 0.64, "mean_states_per_eV_per_atom_in_ranges_from_the_fermi_level": {"−1.5 to 0 eV": 0.73, "−0.3 to 0 eV": 0.51, "0 to 0.3 eV": 0.7, "0 to 1.5 eV": 0.59}, "shares_at_the_fermi_level_percent": {"Ru 4d": 26, "Sr 4d": 24, "Y 4d": 21, "Si 3p": 16, "the rest": 13}, "states_at_the_fermi_level_per_eV_per_atom_of_its_element": {"Sr 4d": 0.9, "Y 4d": 0.82, "Ru 4d": 0.49, "Si 3p": 0.31}}, "structure": {"cell": {"a": 4.228, "c": 7.215}, "sites": [["Sr", "1a", 0, 0, 0], ["Y", "1b", 0.5, 0.5, 0.3808], ["Ru", "2c", 0.5, 0, 0.6563], ["Si", "1a", 0, 0, 0.4972], ["Si", "1b", 0.5, 0.5, 0.8171]], "relaxed_in": "r²SCAN", "starting_structure": "a calculated one from the Open Quantum Materials Database"}, "ground_state": {"method": "r²SCAN", "program": "our DFT code", "energy_above_hull_meV_per_atom": 87, "magnetic_order": "none"}, "notes_on_the_results": {"notes": ["Within 1.5 eV of the Fermi level the density of states, per eV and atom and averaged over about 0.1 eV, is highest (1.32) at −1.20 eV. It stays above half of that from −1.98 to −0.88 eV, which reaches beyond those 1.5 eV. Within 1.5 eV of the Fermi level it is lowest (0.39) at −0.35 eV."]}, "run_times": {"this_property": ["Our DFT code, r²SCAN single point with density of states, 2 runs (6 atoms, 405 k-points, 2,304-point k-mesh for the density of states): 40 s to 2.0 min each on 4 vCPUs.", "Of these, the runs added for the analysis of the shells (methods run: r²SCAN) used 2.7 vCPU-minutes.", "Of these, the runs added for the analysis of the Fermi level (methods run: r²SCAN) used 7.9 vCPU-minutes.", "A calculation may also rest on runs that weren't added for it."]}}